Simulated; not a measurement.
{"formula": "BaMg2Au4Al", "space_group": "R-3m", "property": "orbital make-up of the electronic states", "method": {"name": "r²SCAN, with Löwdin's projections of the states", "program": "our DFT code", "known_error": "In our tests on 61 crystals, our DFT code and VASP agreed within 0.05 eV on a centre and 1 point on a share nine times in ten, but another choice of orbitals often changes a share by 10 to 60% of itself, and typically moves a centre by 0.1 eV, or by 0.3 for an early metal's d and 0.7 for a metal's p."}, "notes": ["Our DFT code projects the states on free atoms' orbitals, made orthogonal by Löwdin's method, and our own script averages over energy, so counts and shares are approximate.", "A shell's centre is the mean energy of the middle 80% of its filled states, over all its element's atoms, and its marks are the means around their 10% and 90% points. Its count includes its share of the bonds, so a formally empty shell has one too.", "Energies are from the Fermi level, and states are counted down to −12 eV, or −17 for Ba 5p and Al 3p. A shell may have gaps between its marks, so its centre is a mean and needn't be a level. Weight in a distant band can pull a mark far out, and the centre too.", "Densities of states are of both spins, and are converged to about 5%, except beside narrow peaks and in dips. Those at the Fermi level are averaged over about 0.1 eV, so beside a steep edge they take in its tail.", "The empty d shell of Ba is projected on for the shares, and not for the counts.", "The d shell of Ba is wide enough to take in part of the neighbours' states, so its weight at the Fermi level can be too high.", "These states are calculated without spin–orbit coupling, which would split Au 5d and Ba 5p."], "caution": "Some of these results are doubtful; see the notes after them.", "values": {"filled_shells": {"Ba 5p": {"electrons_per_atom": 6.0, "centre_eV": -13.76, "lower_mark_eV": -13.9, "upper_mark_eV": -13.6}, "Au 5d": {"electrons_per_atom": 9.8, "centre_eV": -5.07, "lower_mark_eV": -6.3, "upper_mark_eV": -3.9}, "Al 3p": {"electrons_per_atom": 2.9, "centre_eV": -4.21, "lower_mark_eV": -7.5, "upper_mark_eV": -0.4}}, "states_at_the_fermi_level_per_eV_per_atom": 0.39, "mean_states_per_eV_per_atom_in_ranges_from_the_fermi_level": {"−1.5 to 0 eV": 0.32, "−0.3 to 0 eV": 0.37, "0 to 0.3 eV": 0.39, "0 to 1.5 eV": 0.38}, "shares_at_the_fermi_level_percent": {"Ba 5d": 27, "Al 3p": 18, "Au 5d": 10, "the rest": 45}, "states_at_the_fermi_level_per_eV_per_atom_of_its_element": {"Ba 5d": 0.85, "Au 5d": 0.077, "Al 3p": 0.58}}, "structure": {"cell": {"a": 4.527, "c": 29.535}, "sites": [["Ba", "3a", 0, 0, 0], ["Mg", "6c", 0, 0, 0.2333], ["Au", "6c", 0, 0, 0.1382], ["Au", "6c", 0, 0, 0.4091], ["Al", "3b", 0, 0, 0.5]], "relaxed_in": "r²SCAN", "starting_structure": "a calculated one from the Alexandria database"}, "ground_state": {"method": "r²SCAN", "program": "our DFT code", "energy_above_hull_meV_per_atom": 90, "magnetic_order": "none"}, "notes_on_the_results": {"notes": ["Within 1.5 eV of the Fermi level the density of states, per eV and atom and averaged over about 0.1 eV, is highest (0.44) at +1.45 eV. Within 1.5 eV of the Fermi level it is lowest (0.25) at −0.90 eV.", "The rest of the states lies in shells that aren't named, such as most elements' outer s, or in no orbital, as between the atoms. At the Fermi level it is so large that the named shells are a poor description. Most metals' empty p shells aren't projected on, so their neighbours' counts and shares take in part of that weight."]}, "run_times": {"this_property": ["Our DFT code, r²SCAN single point with density of states, 2 runs (8 atoms, 9×9×9 k-mesh, 17×17×17 k-mesh for the density of states): 22 to 32 s each on 16 vCPUs (AMD EPYC).", "Of these, the runs added for the analysis of the shells (methods run: r²SCAN) used 5.9 vCPU-minutes.", "Of these, the runs added for the analysis of the Fermi level (methods run: r²SCAN) used 8.5 vCPU-minutes.", "A calculation may also rest on runs that weren't added for it."]}}